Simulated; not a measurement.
{"material": "amorphous Sn₆₆Si₂₇Zn₇ oxide", "nominal_atomic_percent": {"O": 65.87, "Si": 9.22, "Sn": 22.53, "Zn": 2.39}, "how_its_cells_were_made": "The learned potential PET-MAD-S 1.6 cooled 6 melts of about 98 atoms (starting temperature 3700 to 4100 K) at 81 to 90 K/ps, with its pressure corrected to DFT's, to 45% of their starting temperature, and then to 300 K in a few ps. VASP, in r²SCAN+rVV10 without spin, then relaxed each glass's atoms and volume at 0 K. Springs kept the hot anions from pairing. So fast a quench leaves more disorder than a real glass has, and the composition may really crystallise or unmix.", "cells": 6, "density": {"method": "The volume that VASP's r²SCAN+rVV10 gave after the learned potential's quench.", "known_error": "It was 4% from the measured density (root mean square) in 45 oxide glasses and dense films.", "g_per_cm3": 5.27}, "thermal_conductivity": {"method": "Calculated by the harmonic theory of Allen and Feldman, in r²SCAN+rVV10 without spin, by our plane-wave PAW DFT code. That relaxed each cell's atoms again at its volume, to 0.003 eV/Å, and found its force constants by perturbation theory, at 500 eV and Γ. They were interpolated to 4×4×4 wavevectors, with the long-ranged forces of the Born charges. A mode's diffusivity sums its couplings to the others by the heat flux, and we gave that sum's delta function a Gaussian's standard deviation of 1.2 to 1.3 meV, which is four spacings of the lower half of the modes. The modes have Bose–Einstein statistics, and the structure is frozen at every temperature. Anharmonicity, the long free paths of sound waves, any electrons' heat and a film's interfaces are left out.", "known_error": "It usually reads low, and it failed its check on films. For about 55 bulk oxide glasses at room temperature, it gave a median 0.8 of the measured value, and 0.65 to 1.1 for eight in ten. About a quarter of those were measured as diffusivities, which we multiplied by our own heat capacities. For 19 oxide and nitride films the median was 0.8 too, but that range was 0.5 to 1.6, and it predicted the changes between one laboratory's films no better than assuming none. In–Zn and In–Ga–Zn oxides read 0.45 to 0.75, and no oxide of Hf or Zr could be checked. Other temperatures are nearly unchecked, and the cold values can be much lower still, as Si₃N₄'s was at 100 K.", "numerical_tests": "In tests on three to fourteen oxide cells each, other k-points, a higher cutoff or HSE06 moved the value at 300 K by under 2%. Twice the atoms moved Al₂O₃'s by 2%, and SiO₂'s by −1 ± 8%. VASP's force constants, with our own sum, agreed within 3% in two cells.", "at_300_k_w_per_m_k": 0.647, "its_standard_error_over_the_cells": 0.02, "by_cell_at_300_k_w_per_m_k": {"1": 0.578, "2": 0.647, "3": 0.679, "4": 0.635, "5": 0.645, "6": 0.698}, "thermal_diffusivity_at_300_k_mm2_per_s": 0.288, "by_temperature_w_per_m_k": {"100 K": 0.369, "150 K": 0.483, "200 K": 0.558, "250 K": 0.61, "300 K": 0.647, "400 K": 0.694, "500 K": 0.72, "600 K": 0.736}}, "minimum_thermal_conductivity": {"method": "Cahill and Pohl's formula, for comparison, with the speeds of sound from Voigt's averages of VASP's r²SCAN+rVV10 elastic constants. For those a learned potential proposed how the ions follow a strain.", "known_error": "For about 75 oxides and nitrides, the value at 300 K was a median 1.0 times the measured one, and 0.7 to 1.6 for eight in ten. Such cells' Young's moduli average about a fifth under the measured ones, so the speeds are probably a tenth low.", "longitudinal_and_transverse_speeds_km_per_s": [4.93, 2.61], "at_300_k_w_per_m_k": 0.92, "at_high_temperature_w_per_m_k": 1.0}, "thermodynamics": {"method": "Our harmonic sums over the same r²SCAN+rVV10 modes of our DFT code, at constant volume.", "known_error": "They weren't checked against measurements. They leave out anharmonicity, expansion, the glass transition and the configurational entropy.", "heat_capacity_j_per_g_k": {"100 K": 0.175, "150 K": 0.262, "200 K": 0.331, "250 K": 0.385, "300 K": 0.427, "400 K": 0.484, "500 K": 0.518, "600 K": 0.54}, "vibrational_entropy_at_300_k_j_per_k_and_mole_of_atoms": 18.5, "zero_point_energy_mev_per_atom": 77.8}, "vibrations": {"method": "Our sums over the same harmonic r²SCAN+rVV10 modes and Allen–Feldman diffusivities of our DFT code, with the cells pooled. A participation ratio is 1 where all atoms share a mode's energy equally.", "known_error": "They weren't checked against measurements. In four cells of various glasses, VASP's wavenumbers agreed within about 5 cm⁻¹ (root mean square). So small a cell describes the lowest band poorly, and overstates a localised mode's participation ratio.", "columns": ["per cent of the modes", "their mean diffusivity in mm²/s", "per cent of the conductivity at 300 K", "their mean participation ratio at Γ", "per cent of the infrared intensity at Γ, by the Born charges of every cell"], "by_wavenumber_per_cm": {"0 to 100": [8.3, 0.582, 23.4, 0.25, 0.9], "100 to 200": [17.9, 0.396, 33.3, 0.35, 4.9], "200 to 300": [16.1, 0.272, 19.2, 0.38, 9.9], "300 to 400": [11.3, 0.176, 7.8, 0.3, 8.6], "400 to 500": [11.2, 0.17, 6.4, 0.26, 14.1], "500 to 600": [11.1, 0.18, 5.7, 0.24, 15.3], "600 to 700": [7.8, 0.137, 2.5, 0.15, 9.8], "700 to 800": [5.3, 0.088, 0.9, 0.09, 7.0], "800 to 900": [3.7, 0.071, 0.4, 0.07, 7.6], "900 to 1000": [4.2, 0.078, 0.4, 0.08, 10.7], "1000 to 1100": [2.5, 0.092, 0.2, 0.06, 8.5], "1100 to 1200": [0.8, 0.066, 0.0, 0.03, 2.6]}}, "dielectric_response": {"method": "Perturbation theory in r²SCAN+rVV10 by our DFT code, on a shifted 2×2×2 mesh, with the ions' part from the harmonic modes at Γ. One soft mode can dominate that part in a cell, so these are medians over every cell.", "known_error": "These weren't themselves checked against measurements. In 356 oxide cells both constants were a median 2% above those of a method in VASP, whose static constant erred by about 25% against measured oxides. That one was 1.6 to 1.8 times too high for five of nine films with much La or Zr, and only 0.4 to 0.6 of the four highest measured constants, those of Nb₂O₅, SrTa₂O₆, LaLuO₃ and a bismuth borate.", "electronic_dielectric_constant": 3.64, "static_dielectric_constant": 11.1, "mean_born_charges_e": {"O": -1.92, "Si": 3.35, "Sn": 3.99, "Zn": 2.25}}, "run_times": ["r²SCAN+rVV10 relaxation, perturbation theory with a field and Allen–Feldman sums in our DFT code, 6 runs (97 to 100 atoms): 465 to 616 s each on 16 vCPUs (AMD EPYC)."]}